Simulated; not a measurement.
{"formula": "YNi2In5", "space_group": "Immm", "property": "relaxed structure and formation energy", "method": {"name": "r²SCAN", "program": "dft", "known_error": "On alloys and other crystals with few anions or none in our tests, it missed measured formation enthalpies by 0.05 eV per atom and volumes by 1.5% on average. Its competing phases and elements may have used any of our builds. Put on one zero, their energies agreed within 0.13 meV per atom in nine of ten, but about one magnetic run in fifty ended in another state."}, "notes": ["A learned potential took the relaxation's first steps, and DFT finished it. No distortion of lower symmetry was looked for, except any that an order of spins or orbitals brings, so the crystal may be unstable against one.", "The hull is built from a list of measured and predicted phases of these elements, in the same method. Most of those were relaxed by a learned potential and then loosely by DFT, which in a few left the potential's cell as it was.", "In our tests the cohesive energies of 22 transition metals missed by 0.4 eV per atom on average, and a compound carries its elements' errors in proportion.", "The states at the Fermi level are averaged over about 0.1 eV.", "A label such as In1 counts that element's sites, in the structure's order.", "The formation energy is relative to hcp Y (ferromagnetic in r²SCAN, unlike the real metal; the moments lower that metal by about 40 meV per Y atom), ferromagnetic fcc Ni and tetragonal In.", "Our list of phases has no other structure of this formula, so none was compared."], "values": {"formation_energy_eV_per_atom": -0.275, "energy_above_hull_meV_per_atom": 103, "cohesive_energy_eV_per_atom": 3.45, "band_gap_eV": 0.0, "states_at_fermi_level_per_eV_per_atom": 0.35, "unenhanced_sommerfeld_coefficient_mJ_per_K2_per_mol_of_atoms": 0.83, "density_g_per_cm3": 7.82, "volume_Å3_per_atom": 20.71, "magnetic_order": "none", "dimensions_of_bonding": 3, "is_polar": false, "nearest_neighbours_Å": {"Ni–In": 2.54, "Y–Ni": 3.31}, "neighbours": {"Y": "4 Ni at 3.31 Å and 14 In (8 at 3.52, 4 at 3.83 and 2 at 3.87 Å)", "Ni": "7 In (2 at 2.54, 1 at 2.55 and 4 at 2.77 Å) and 2 Y at 3.31 Å", "In1": "2 Ni at 2.55 Å (180° apart), 8 In at 3.04 Å and 2 Y at 3.87 Å", "In2": "3 Ni (1 at 2.54 and 2 at 2.77 Å), 6 In at 2.97 to 3.17 Å and 3 Y (2 at 3.52 and 1 at 3.83 Å)"}, "lowest_mixture_of_other_formulas": [{"formula": "YNi4In6", "space_group": "I-42m", "share_of_atoms": 0.458, "formation_energy_eV_per_atom": -0.34, "structure_is_from": "Alexandria"}, {"formula": "YIn3", "space_group": "Pm-3m", "share_of_atoms": 0.333, "formation_energy_eV_per_atom": -0.528, "structure_is_from": "the Materials Project"}, {"formula": "Ni2In3", "space_group": "P-3m1", "share_of_atoms": 0.208, "formation_energy_eV_per_atom": -0.223, "structure_is_from": "the Materials Project"}], "energy_above_that_mixture_meV_per_atom": 103}, "structure": {"cell": {"a": 4.195, "b": 7.743, "c": 10.204}, "sites": [["Y", "2a", 0, 0, 0], ["Ni", "4j", 0.5, 0, 0.2506], ["In", "2d", 0.5, 0, 0.5], ["In", "8l", 0, 0.1969, 0.3447]], "relaxed_in": "r²SCAN", "before_relaxation": {"source": "a calculated one from the Alexandria database", "space_group": "Immm", "cell": {"a": 4.216, "b": 7.896, "c": 10.27}, "sites": [["Y", "2a", 0, 0, 0], ["Ni", "4j", 0.5, 0, 0.2475], ["In", "2d", 0.5, 0, 0.5], ["In", "8l", 0, 0.1971, 0.3452]]}}, "notes_on_the_results": {"notes": ["No lower state came from starting with parallel or opposed spins."]}, "run_times": {"relaxation_and_ground_state": ["The learned potential PET-OMat, first guess at the structure, which DFT may not use (8 atoms): 11 s on 4 vCPUs (AMD EPYC).", "r²SCAN single point, 7 runs (8 atoms): from 16 s (288 k-points, light settings) to 33 s (288 k-points, spin-polarised, light settings) on 4 vCPUs (Intel Xeon), summing to 2.9 min.", "r²SCAN single point, 4 runs (16 atoms, 144 k-points, spin-polarised, light settings): 10 to 28 s each on 16 vCPUs, summing to 67 s.", "r²SCAN relaxation (8 atoms, 288 k-points, 5 steps): 21 s on 16 vCPUs (Intel Xeon).", "r²SCAN single point with band energies (8 atoms, 288 k-points, bands at 244 k-points): 10 s on 16 vCPUs (AMD EPYC).", "Together these used 38 vCPU-minutes."]}}